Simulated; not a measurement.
{"formula": "ScNbSb", "space_group": "I4/mmm", "property": "plasma frequency and Fermi velocity", "method": {"name": "r²SCAN", "program": "The DFT code and BoltzTraP2 26.3.1", "known_error": "In our tests on 28 metals, its plasma frequencies missed the measured ones by 13% in the median and were mostly too high, most of all in the magnets Fe and FeSn, at 1.7 and 2.6 times the measured."}, "notes": ["BoltzTraP2 interpolated the bands from 2669 irreducible k-points. The sums over the Fermi surface are at 300 K, without spin–orbit coupling. The plasma frequency is Drude's, unscreened. All electrons are taken to have one mean free path λ, which isn't calculated. Correlations that make electrons heavier are left out."], "values": {"plasma_frequency_eV": 3.48, "rms_fermi_velocity_1e5_m_per_s": 4.12, "resistivity_times_mean_free_path_1e-16_ohm_m2": 17.8, "lowest_plasma_frequency_eV": 3.28, "highest_plasma_frequency_eV": 3.57, "resistivity_times_mean_free_path_along_best_axis_1e-16_ohm_m2": 17.6, "resistivity_times_mean_free_path_along_worst_axis_1e-16_ohm_m2": 18.4}, "structure": {"cell": {"a": 4.083, "c": 15.259}, "sites": [["Sc", "4e", 0, 0, 0.1682], ["Nb", "4c", 0, 0.5, 0], ["Sb", "4e", 0, 0, 0.3611]], "relaxed_in": "r²SCAN", "starting_structure": "a calculated one, made by putting other elements into a structure from the Materials Project or the Crystallography Open Database and relaxing it with the learned potential PET-OMat"}, "ground_state": {"method": "r²SCAN", "program": "dft", "energy_above_hull_meV_per_atom": 34, "magnetic_order": "none"}, "notes_on_the_results": {"notes": ["The plasma frequency is 3.57 eV in the ab plane and 3.28 along c, with a root mean square of 3.48. On their own k-mesh, these sums have 0.58 states per eV and atom at the Fermi level.", "The resistivity times λ is 17.6 × 10⁻¹⁶ Ω m² in the ab plane and 18.4 along c, with a harmonic mean of 17.8."]}, "run_times": {"this_property": ["r²SCAN single point with band energies, 2 runs (6 atoms, 400 k-points): 9 s (bands at 65 k-points) and 19 s (bands at 161 k-points) on 4 vCPUs (AMD EPYC).", "r²SCAN single point with band energies, 8 runs (6 atoms, 400 k-points): from 7 s (bands at 387 k-points) to 16 s (bands at 1,334 k-points) on 16 vCPUs, summing to 87 s.", "BoltzTraP2, band interpolation and Boltzmann transport, 5 runs (6 atoms, 5 bands): from 3 s (65 irreducible k-points) to 53 s (2,669 irreducible k-points) on 4 vCPUs (AMD EPYC), summing to 72 s.", "Together these used 30 vCPU-minutes."]}}